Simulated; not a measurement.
{"formula": "Pd3Bi2Se", "space_group": "C2/c", "property": "orbital make-up of the electronic states", "method": {"name": "r²SCAN, with Löwdin's projections of the states", "program": "our DFT code", "known_error": "In our tests on 61 crystals, our DFT code and VASP agreed within 0.05 eV on a centre and 1 point on a share nine times in ten, but another choice of orbitals often changes a share by 10 to 60% of itself, and typically moves a centre by 0.1 eV, or by 0.3 for an early metal's d and 0.7 for a metal's p."}, "notes": ["Our DFT code projects the states on free atoms' orbitals, made orthogonal by Löwdin's method, and our own script averages over energy, so counts and shares are approximate.", "A shell's centre is the mean energy of the middle 80% of its filled states, over all its element's atoms, and its marks are the means around their 10% and 90% points. Its count includes its share of the bonds, so a formally empty shell has one too.", "Energies are from the Fermi level, and states are counted down to −12 eV, or −17 for Bi 6s, Bi 6p and Se 4p. A shell may have gaps between its marks, so its centre is a mean and needn't be a level. Weight in a distant band can pull a mark far out, and the centre too.", "Densities of states are of both spins, and are converged to about 5%, except beside narrow peaks and in dips. Those at the Fermi level are averaged over about 0.1 eV, so beside a steep edge they take in its tail.", "The rest of the states lies in shells that aren't named, such as most elements' outer s, or in no orbital, as between the atoms. Most metals' empty p shells aren't projected on, so their neighbours' counts and shares take in part of that weight.", "These states are calculated without spin–orbit coupling, which would split Bi 6p and Se 4p."], "structure": {"cell": {"a": 12.06, "b": 5.479, "c": 7.822, "beta": 108.8}, "sites": [["Pd", "4e", 0, 0.1763, 0.25], ["Pd", "8f", 0.1278, 0.4998, 0.0646], ["Bi", "8f", 0.1897, 0.0052, 0.0952], ["Se", "4e", 0, 0.6748, 0.25]], "relaxed_in": "r²SCAN", "starting_structure": "a calculated one from the Alexandria database"}, "values": {"filled_shells": {"Pd 4d": {"electrons_per_atom": 9.3, "centre_eV": -2.86, "lower_mark_eV": -4.7, "upper_mark_eV": -1.3}, "Bi 6s": {"electrons_per_atom": 1.9, "centre_eV": -10.92, "lower_mark_eV": -12.1, "upper_mark_eV": -4.5}, "Bi 6p": {"electrons_per_atom": 3.0, "centre_eV": -3.28, "lower_mark_eV": -6.1, "upper_mark_eV": -0.7}, "Se 4p": {"electrons_per_atom": 4.4, "centre_eV": -4.28, "lower_mark_eV": -6.1, "upper_mark_eV": -0.7}}, "states_at_the_fermi_level_per_eV_per_atom": 0.36, "mean_states_per_eV_per_atom_in_ranges_from_the_fermi_level": {"−1.5 to 0 eV": 0.69, "−0.3 to 0 eV": 0.45, "0 to 0.3 eV": 0.36, "0 to 1.5 eV": 0.39}, "shares_at_the_fermi_level_percent": {"Bi 6p": 34, "Pd 4d": 33, "Se 4p": 21, "Bi 6s": 3, "the rest": 9}, "states_at_the_fermi_level_per_eV_per_atom_of_its_element": {"Pd 4d": 0.24, "Bi 6s": 0.035, "Bi 6p": 0.36, "Se 4p": 0.45}}, "ground_state": {"method": "r²SCAN", "program": "our DFT code", "energy_above_hull_meV_per_atom": 95, "magnetic_order": "none"}, "notes_on_the_results": {"notes": ["Within 1.5 eV of the Fermi level the density of states, per eV and atom and averaged over about 0.1 eV, is highest (1.24) at the lower end of that range. Within 1.5 eV of the Fermi level it is lowest (0.35) at +0.40 eV."]}, "run_times": {"this_property": ["Our DFT code, r²SCAN single point with density of states (12 atoms, 245 k-points, 1,521-point k-mesh for the density of states): 88 s on 16 vCPUs (Intel Xeon)."]}}